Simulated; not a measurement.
{"formula": "Ba5Bi2OS", "space_group": "P4/mmm", "property": "band gap", "method": {"name": "HSE06, without phonons or spin–orbit coupling, but for the values that name the coupling", "program": "dft", "known_error": "In our tests on 56 compounds of Tl, Pb or Bi, HSE06 without spin–orbit coupling missed the measured gap by 0.5 eV on average, and was usually too wide."}, "notes": ["The change that spin–orbit coupling makes to the gap is from HSE06 made self-consistent with it.", "The gap with the coupling is the one to compare with measurement.", "In our tests on 16 gaps under 4 eV, HSE06 with the coupling was 0.2 eV narrower than measured on average, and it can be 1 eV narrower in an ionic crystal.", "The remaining notes are on the crystal's structure and ground state.", "The ground state's two gaps alone don't show whether spin–orbit coupling has inverted the bands."], "caution": "Some of these results are doubtful; see the notes after them.", "values": {"band_gap_eV": 1.02, "gap_type": "direct", "valence_top_at": "Γ", "conduction_bottom_at": "Γ", "least_direct_gap_eV": 1.02, "band_gap_with_spin_orbit_eV": 0.45, "least_direct_gap_with_spin_orbit_eV": 0.45}, "structure": {"cell": {"a": 5.168, "c": 12.419}, "sites": [["Ba", "1a", 0, 0, 0], ["Ba", "2e", 0, 0.5, 0.5], ["Ba", "2h", 0.5, 0.5, 0.2436], ["Bi", "2g", 0, 0, 0.2889], ["O", "1d", 0.5, 0.5, 0.5], ["S", "1c", 0.5, 0.5, 0]], "relaxed_in": "r²SCAN+rVV10", "starting_structure": "a calculated one from the Alexandria database"}, "ground_state": {"method": "r²SCAN+rVV10", "program": "dft", "energy_above_hull_meV_per_atom": 73, "band_gap_eV": 0.76, "band_gap_with_spin_orbit_eV": 0.24, "magnetic_order": "none"}, "notes_on_the_results": {"notes": ["In so narrow a gap the coupling may have inverted the bands, which this calculation doesn't check."]}, "run_times": {"this_property": ["HSE06 single point with band energies, 3 runs (9 atoms): from 13 s (16 k-points, bands at 3 k-points) to 16 s (64 k-points, bands at 1 k-point) on 16 vCPUs (AMD EPYC), summing to 44 s.", "HSE06+SOC single point (9 atoms, 32 k-points): 78 s on 16 vCPUs (AMD EPYC).", "HSE06+SOC single point with band energies, 3 runs (9 atoms, 32 k-points): from 1.7 min (bands at 4 k-points) to 2.3 min (bands at 6 k-points) on 16 vCPUs (AMD EPYC), summing to 6.3 min.", "Together these used 2.2 vCPU-hours."]}}